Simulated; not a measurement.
{"formula": "NiPd8Al2", "space_group": "Immm", "property": "magnetic ground state among collinear orders", "method": {"name": "r²SCAN", "program": "dft", "known_error": "On metals of V to Ni other than oxides and halides in our tests, it told rightly whether a magnet has a net moment or is an antiferromagnet in 82 of 96, made strong magnets' net moments 14% too large on average, and gave moments to 13 of 22 that have no magnetic order. Its competing phases and elements may have used any of our builds. Put on one zero, their energies agreed within 0.13 meV per atom in nine of ten, but about one magnetic run in fifty ended in another state."}, "notes": ["The moments are spins alone, and a site's is that within a sphere whose radius is about 0.4 of its atom's shortest bond.", "A label such as Pd1 counts that element's sites, in the structure's order.", "Plain r²SCAN's moments in the antiferromagnetic metals that we tested were about right where the measured ones are large, but 1 to 2 μB too high where those are about 2 μB or less. Plain r²SCAN also gives moments, small or large, to many metals that have no magnetic order."], "caution": "Some of these results are doubtful; see the notes after them.", "values": {"magnetic_order": "antiferromagnetic", "kind_of_order_is_decided_in_this_method": true, "net_moment_μB_per_formula_unit": 0.0, "site_moments_μB": {"Ni": [1.13, -1.13], "Pd1": [0.03, -0.03], "Pd2": [0.08, -0.08], "Pd3": [0.03, -0.03]}, "list_of_orders": [{"order": "the ground state's order (spins opposed in none of the Ni–Ni pairs at 4.05 Å, all at 6.93 Å and half at 7.00 Å)", "energy_meV_per_magnetic_atom": -44}, {"order": "spins opposed in all of the Ni–Ni pairs at 4.05 Å, none at 6.93 Å and half at 7.00 Å", "energy_meV_per_magnetic_atom": -21}, {"order": "spins opposed in all of the Ni–Ni pairs at 4.05 Å, all at 6.93 Å and half at 7.00 Å", "energy_meV_per_magnetic_atom": -18.7}, {"order": "spins opposed in none of the Ni–Ni pairs at 4.05 Å, none at 6.93 Å and all at 7.00 Å", "energy_meV_per_magnetic_atom": -9.8}, {"order": "parallel spins", "energy_meV_per_magnetic_atom": 0}]}, "structure": {"cell": {"a": 4.053, "b": 6.913, "c": 11.5}, "sites": [["Ni", "2a", 0, 0, 0], ["Pd", "4h", 0, 0.1914, 0.5], ["Pd", "4j", 0.5, 0, 0.1428], ["Pd", "8l", 0, 0.2799, 0.1588], ["Al", "4i", 0, 0, 0.3039]], "relaxed_in": "r²SCAN", "starting_structure": "a calculated one from the Alexandria database"}, "ground_state": {"method": "r²SCAN", "program": "dft", "energy_above_hull_meV_per_atom": 58}, "notes_on_the_results": {"notes": ["By their coarse meshes of k-points, the list's energies can be several meV off.", "Spins are parallel out to 4.05 Å, and opposed in all of the Ni–Ni pairs at 6.91 Å and in half at 7.01 Å. The spins form alternating (011) layers, 5.9 Å apart.", "This is the lowest state found from six collinear starts. The list's distances and energies, per Ni, are from rougher runs with fewer k-points, on the structure relaxed from parallel spins. With the two compared states relaxed and with the full k-points, this state lies 9.7 meV per Ni below parallel spins. The list leaves out the state without moments, which lies at +139.", "In its magnetic order, a distortion shifts atoms by up to 0.01 Å, which is averaged out in the structure that is given.", "The list's differences are far larger than the final runs', so its states probably have other fillings of the orbitals, and those differences aren't couplings of the spins."]}}